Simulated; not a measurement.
{"series": "on hydroxylated α-Al₂O₃(0001), with 15.3 bridging OH per nm²: MF₄ binds at O–H and loses F as HF", "what_changes": "the central atom M", "about": "These values are gathered from the members' own records, and the series may have further members that aren't given here. A pair of members is compared in the methods that have both. The methods disagree on it if two put it in opposite orders, each by more than any stated margin, and it's otherwise too close to tell if one is within that margin. Signs are counted likewise. A percentage is null where the mean size is within the margin. Agreement between methods doesn't show that they're right.", "quantities": [{"quantity": "the barrier from the lowest earlier minimum on the surface to the saddle, in eV", "methods_and_checks": ["Plane-wave PAW DFT on slabs in VASP 6.6.1, with no zero-point terms. A learned potential proposed the structures, r²SCAN+rVV10 converged them, and any other method is a single point on those. This sort of step missed our check against measurements. Against 4 measured apparent activation energies, of silanes with silica's OH and of water with Al–CH₃, with zero-point terms added, r²SCAN+rVV10 was off by 0.27 eV on average (31% of their mean size), and too low in 2. On the same structures the error was 0.26 eV (30%) in HSE06-D3(BJ), 0.28 eV (33%) in rev-vdW-DF2, 0.48 eV (56%) in RPBE. Of 5 differences over 0.3 eV between those cases, r²SCAN+rVV10 had the right sign in 3, and was off by 0.45 eV (55%) on average. One reference was measured in supercritical CO₂, and one is our slope through two measured rates. No barrier of a metal precursor, or on a nitride, was checked. As a rough test of energies, one molecule's ligand exchanges in r²SCAN+rVV10 released this share of a whole cycle's measured heat, which includes the film's condensation: 72% for Al₂O₃. These checks, and any counts of repeated searches, are from calculations in our DFT code, another code. On our DFT code's structures for 81 cases, VASP's barriers and energies differed from that code's by a mean 0.016 eV in r²SCAN+rVV10 (1.4% of their mean size), by 0.009 eV or less in HSE06-D3(BJ) and RPBE (under 1%), and by 0.031 eV in rev-vdW-DF2 (3%). In the 38 quickest of 64 cases that were repeated whole, r²SCAN+rVV10's values differed by a median 0.013 eV (1%). But three of those searches ended with another path or site, and had values up to fourfold, or 1.5 eV, apart. RPBE has no dispersion term, so can put a state that dispersion binds, as it does a large adsorbed molecule, far too high. The methods' agreement is therefore also counted without it."], "members": [{"member": "Ge", "note": "Its own record lists a doubt. Its largest rise ends at a product far above its lowest. Its barrier is out of a deeper well, in which a bond has already changed.", "r²SCAN+rVV10": 0.54, "HSE06-D3(BJ)": 0.45, "rev-vdW-DF2": 0.49, "RPBE": 0.33}, {"member": "Si", "note": "Its own record lists a doubt. A deeper minimum, in which a bond had already parted, isn't counted.", "r²SCAN+rVV10": 0.38, "HSE06-D3(BJ)": 0.38, "rev-vdW-DF2": 0.36, "RPBE": 0.39}, {"member": "Ti", "r²SCAN+rVV10": 0.38, "HSE06-D3(BJ)": 0.38, "rev-vdW-DF2": 0.35, "RPBE": 0.39}], "agreement": {"margin": 0.03, "all methods but RPBE": {"on_each_member's_sign": {"agree": 3, "disagree": 0}, "on_each_pair's_order": {"agree": 2, "disagree": 0, "too_close_to_tell": 1}}, "all methods": {"on_each_member's_sign": {"agree": 3, "disagree": 0}, "on_each_pair's_order": {"agree": 0, "disagree": 2, "too_close_to_tell": 1}}, "HSE06-D3(BJ) against r²SCAN+rVV10": {"on_each_member's_sign": {"agree": 3, "disagree": 0}, "on_each_pair's_order": {"agree": 2, "disagree": 0, "too_close_to_tell": 1}, "mean_difference": -0.03, "mean_absolute_difference_as_percent_of_the_mean_size": 6.9, "mean_absolute_difference_in_changes_between_members_as_percent_of_their_mean_size": 56.3}, "rev-vdW-DF2 against r²SCAN+rVV10": {"on_each_member's_sign": {"agree": 3, "disagree": 0}, "on_each_pair's_order": {"agree": 2, "disagree": 0, "too_close_to_tell": 1}, "mean_difference": -0.0333, "mean_absolute_difference_as_percent_of_the_mean_size": 7.7, "mean_absolute_difference_in_changes_between_members_as_percent_of_their_mean_size": 18.8}, "RPBE against r²SCAN+rVV10": {"on_each_member's_sign": {"agree": 3, "disagree": 0}, "on_each_pair's_order": {"agree": 0, "disagree": 2, "too_close_to_tell": 1}, "mean_difference": -0.0633, "mean_absolute_difference_as_percent_of_the_mean_size": 17.7, "mean_absolute_difference_in_changes_between_members_as_percent_of_their_mean_size": 137.5}}}, {"quantity": "the largest rise on the whole way from the reactants to the products, any desorption included, in eV", "methods_and_checks": ["Plane-wave PAW DFT on slabs in VASP 6.6.1, with no zero-point terms. A learned potential proposed the structures, r²SCAN+rVV10 converged them, and any other method is a single point on those. This sort of step missed our check against measurements. Against 4 measured apparent activation energies, of silanes with silica's OH and of water with Al–CH₃, with zero-point terms added, r²SCAN+rVV10 was off by 0.27 eV on average (31% of their mean size), and too low in 2. On the same structures the error was 0.26 eV (30%) in HSE06-D3(BJ), 0.28 eV (33%) in rev-vdW-DF2, 0.48 eV (56%) in RPBE. Of 5 differences over 0.3 eV between those cases, r²SCAN+rVV10 had the right sign in 3, and was off by 0.45 eV (55%) on average. One reference was measured in supercritical CO₂, and one is our slope through two measured rates. No barrier of a metal precursor, or on a nitride, was checked. As a rough test of energies, one molecule's ligand exchanges in r²SCAN+rVV10 released this share of a whole cycle's measured heat, which includes the film's condensation: 72% for Al₂O₃. These checks, and any counts of repeated searches, are from calculations in our DFT code, another code. On our DFT code's structures for 81 cases, VASP's barriers and energies differed from that code's by a mean 0.016 eV in r²SCAN+rVV10 (1.4% of their mean size), by 0.009 eV or less in HSE06-D3(BJ) and RPBE (under 1%), and by 0.031 eV in rev-vdW-DF2 (3%). In the 38 quickest of 64 cases that were repeated whole, r²SCAN+rVV10's values differed by a median 0.013 eV (1%). But three of those searches ended with another path or site, and had values up to fourfold, or 1.5 eV, apart. RPBE has no dispersion term, so can put a state that dispersion binds, as it does a large adsorbed molecule, far too high. The methods' agreement is therefore also counted without it."], "members": [{"member": "Ge", "note": "Its own record lists a doubt. Its largest rise ends at a product far above its lowest. Its barrier is out of a deeper well, in which a bond has already changed.", "r²SCAN+rVV10": 1.21, "HSE06-D3(BJ)": 0.99, "rev-vdW-DF2": 1.07, "RPBE": 0.48}, {"member": "Si", "note": "Its own record lists a doubt. A deeper minimum, in which a bond had already parted, isn't counted.", "r²SCAN+rVV10": 0.83, "HSE06-D3(BJ)": 0.71, "rev-vdW-DF2": 0.76, "RPBE": 0.72}, {"member": "Ti", "r²SCAN+rVV10": 0.84, "HSE06-D3(BJ)": 0.77, "rev-vdW-DF2": 0.79, "RPBE": 0.7}], "agreement": {"margin": 0.03, "all methods but RPBE": {"on_each_member's_sign": {"agree": 3, "disagree": 0}, "on_each_pair's_order": {"agree": 2, "disagree": 0, "too_close_to_tell": 1}}, "all methods": {"on_each_member's_sign": {"agree": 3, "disagree": 0}, "on_each_pair's_order": {"agree": 0, "disagree": 2, "too_close_to_tell": 1}}, "HSE06-D3(BJ) against r²SCAN+rVV10": {"on_each_member's_sign": {"agree": 3, "disagree": 0}, "on_each_pair's_order": {"agree": 2, "disagree": 0, "too_close_to_tell": 1}, "mean_difference": -0.137, "mean_absolute_difference_as_percent_of_the_mean_size": 14.2, "mean_absolute_difference_in_changes_between_members_as_percent_of_their_mean_size": 39.5}, "rev-vdW-DF2 against r²SCAN+rVV10": {"on_each_member's_sign": {"agree": 3, "disagree": 0}, "on_each_pair's_order": {"agree": 2, "disagree": 0, "too_close_to_tell": 1}, "mean_difference": -0.0867, "mean_absolute_difference_as_percent_of_the_mean_size": 9.0, "mean_absolute_difference_in_changes_between_members_as_percent_of_their_mean_size": 23.7}, "RPBE against r²SCAN+rVV10": {"on_each_member's_sign": {"agree": 3, "disagree": 0}, "on_each_pair's_order": {"agree": 0, "disagree": 2, "too_close_to_tell": 1}, "mean_difference": -0.327, "mean_absolute_difference_as_percent_of_the_mean_size": 34.0, "mean_absolute_difference_in_changes_between_members_as_percent_of_their_mean_size": 163.2}}}, {"quantity": "the saddle's energy from the gas, in eV", "methods_and_checks": ["Plane-wave PAW DFT on slabs in VASP 6.6.1, with no zero-point terms. A learned potential proposed the structures, r²SCAN+rVV10 converged them, and any other method is a single point on those. This sort of step missed our check against measurements. Against 4 measured apparent activation energies, of silanes with silica's OH and of water with Al–CH₃, with zero-point terms added, r²SCAN+rVV10 was off by 0.27 eV on average (31% of their mean size), and too low in 2. On the same structures the error was 0.26 eV (30%) in HSE06-D3(BJ), 0.28 eV (33%) in rev-vdW-DF2, 0.48 eV (56%) in RPBE. Of 5 differences over 0.3 eV between those cases, r²SCAN+rVV10 had the right sign in 3, and was off by 0.45 eV (55%) on average. One reference was measured in supercritical CO₂, and one is our slope through two measured rates. No barrier of a metal precursor, or on a nitride, was checked. As a rough test of energies, one molecule's ligand exchanges in r²SCAN+rVV10 released this share of a whole cycle's measured heat, which includes the film's condensation: 72% for Al₂O₃. These checks, and any counts of repeated searches, are from calculations in our DFT code, another code. On our DFT code's structures for 81 cases, VASP's barriers and energies differed from that code's by a mean 0.016 eV in r²SCAN+rVV10 (1.4% of their mean size), by 0.009 eV or less in HSE06-D3(BJ) and RPBE (under 1%), and by 0.031 eV in rev-vdW-DF2 (3%). In the 38 quickest of 64 cases that were repeated whole, r²SCAN+rVV10's values differed by a median 0.013 eV (1%). But three of those searches ended with another path or site, and had values up to fourfold, or 1.5 eV, apart. RPBE has no dispersion term, so can put a state that dispersion binds, as it does a large adsorbed molecule, far too high. The methods' agreement is therefore also counted without it."], "members": [{"member": "Ge", "note": "Its own record lists a doubt. Its largest rise ends at a product far above its lowest. Its barrier is out of a deeper well, in which a bond has already changed.", "r²SCAN+rVV10": -1.14, "HSE06-D3(BJ)": -1.05, "rev-vdW-DF2": -0.93, "RPBE": 0.11}, {"member": "Si", "note": "Its own record lists a doubt. A deeper minimum, in which a bond had already parted, isn't counted.", "r²SCAN+rVV10": -0.49, "HSE06-D3(BJ)": -0.41, "rev-vdW-DF2": -0.41, "RPBE": 0.72}, {"member": "Ti", "r²SCAN+rVV10": -0.89, "HSE06-D3(BJ)": -0.82, "rev-vdW-DF2": -0.59, "RPBE": 0.7}], "agreement": {"margin": 0.03, "all methods but RPBE": {"on_each_member's_sign": {"agree": 3, "disagree": 0}, "on_each_pair's_order": {"agree": 3, "disagree": 0}}, "all methods": {"on_each_member's_sign": {"agree": 0, "disagree": 3}, "on_each_pair's_order": {"agree": 2, "disagree": 0, "too_close_to_tell": 1}}, "HSE06-D3(BJ) against r²SCAN+rVV10": {"on_each_member's_sign": {"agree": 3, "disagree": 0}, "on_each_pair's_order": {"agree": 3, "disagree": 0}, "mean_difference": 0.08, "mean_absolute_difference_as_percent_of_the_mean_size": 9.5, "mean_absolute_difference_in_changes_between_members_as_percent_of_their_mean_size": 3.1}, "rev-vdW-DF2 against r²SCAN+rVV10": {"on_each_member's_sign": {"agree": 3, "disagree": 0}, "on_each_pair's_order": {"agree": 3, "disagree": 0}, "mean_difference": 0.197, "mean_absolute_difference_as_percent_of_the_mean_size": 23.4, "mean_absolute_difference_in_changes_between_members_as_percent_of_their_mean_size": 33.8}, "RPBE against r²SCAN+rVV10": {"on_each_member's_sign": {"agree": 0, "disagree": 3}, "on_each_pair's_order": {"agree": 2, "disagree": 0, "too_close_to_tell": 1}, "mean_difference": 1.35, "mean_absolute_difference_as_percent_of_the_mean_size": 160.7, "mean_absolute_difference_in_changes_between_members_as_percent_of_their_mean_size": 58.5}}}, {"quantity": "the adsorption energy, in eV", "methods_and_checks": ["Plane-wave PAW DFT on slabs in VASP 6.6.1, with no zero-point terms. A learned potential proposed the structures, r²SCAN+rVV10 converged them, and any other method is a single point on those. This sort of step missed our check against measurements. Against 4 measured apparent activation energies, of silanes with silica's OH and of water with Al–CH₃, with zero-point terms added, r²SCAN+rVV10 was off by 0.27 eV on average (31% of their mean size), and too low in 2. On the same structures the error was 0.26 eV (30%) in HSE06-D3(BJ), 0.28 eV (33%) in rev-vdW-DF2, 0.48 eV (56%) in RPBE. Of 5 differences over 0.3 eV between those cases, r²SCAN+rVV10 had the right sign in 3, and was off by 0.45 eV (55%) on average. One reference was measured in supercritical CO₂, and one is our slope through two measured rates. No barrier of a metal precursor, or on a nitride, was checked. As a rough test of energies, one molecule's ligand exchanges in r²SCAN+rVV10 released this share of a whole cycle's measured heat, which includes the film's condensation: 72% for Al₂O₃. These checks, and any counts of repeated searches, are from calculations in our DFT code, another code. On our DFT code's structures for 81 cases, VASP's barriers and energies differed from that code's by a mean 0.016 eV in r²SCAN+rVV10 (1.4% of their mean size), by 0.009 eV or less in HSE06-D3(BJ) and RPBE (under 1%), and by 0.031 eV in rev-vdW-DF2 (3%). In the 38 quickest of 64 cases that were repeated whole, r²SCAN+rVV10's values differed by a median 0.013 eV (1%). But three of those searches ended with another path or site, and had values up to fourfold, or 1.5 eV, apart. RPBE has no dispersion term, so can put a state that dispersion binds, as it does a large adsorbed molecule, far too high. The methods' agreement is therefore also counted without it."], "members": [{"member": "Ge", "note": "Its own record lists a doubt. Its largest rise ends at a product far above its lowest. Its barrier is out of a deeper well, in which a bond has already changed.", "r²SCAN+rVV10": -1.54, "HSE06-D3(BJ)": -1.39, "rev-vdW-DF2": -1.3, "RPBE": -0.22}, {"member": "Si", "note": "Its own record lists a doubt. In its adsorbed state a bond of the surface's own has already changed. A deeper minimum, in which a bond had already parted, isn't counted.", "r²SCAN+rVV10": -0.9, "HSE06-D3(BJ)": -0.84, "rev-vdW-DF2": -0.77, "RPBE": 0.41}, {"member": "Ti", "r²SCAN+rVV10": -1.26, "HSE06-D3(BJ)": -1.2, "rev-vdW-DF2": -0.94, "RPBE": 0.31}], "agreement": {"margin": 0.03, "all methods but RPBE": {"on_each_member's_sign": {"agree": 3, "disagree": 0}, "on_each_pair's_order": {"agree": 3, "disagree": 0}}, "all methods": {"on_each_member's_sign": {"agree": 1, "disagree": 2}, "on_each_pair's_order": {"agree": 3, "disagree": 0}}, "HSE06-D3(BJ) against r²SCAN+rVV10": {"on_each_member's_sign": {"agree": 3, "disagree": 0}, "on_each_pair's_order": {"agree": 3, "disagree": 0}, "mean_difference": 0.09, "mean_absolute_difference_as_percent_of_the_mean_size": 7.3, "mean_absolute_difference_in_changes_between_members_as_percent_of_their_mean_size": 14.1}, "rev-vdW-DF2 against r²SCAN+rVV10": {"on_each_member's_sign": {"agree": 3, "disagree": 0}, "on_each_pair's_order": {"agree": 3, "disagree": 0}, "mean_difference": 0.23, "mean_absolute_difference_as_percent_of_the_mean_size": 18.6, "mean_absolute_difference_in_changes_between_members_as_percent_of_their_mean_size": 29.7}, "RPBE against r²SCAN+rVV10": {"on_each_member's_sign": {"agree": 1, "disagree": 2}, "on_each_pair's_order": {"agree": 3, "disagree": 0}, "mean_difference": 1.4, "mean_absolute_difference_as_percent_of_the_mean_size": 113.5, "mean_absolute_difference_in_changes_between_members_as_percent_of_their_mean_size": 40.6}}}, {"quantity": "the reaction energy, in eV", "methods_and_checks": ["Plane-wave PAW DFT on slabs in VASP 6.6.1, with no zero-point terms. A learned potential proposed the structures, r²SCAN+rVV10 converged them, and any other method is a single point on those. This sort of step missed our check against measurements. Against 4 measured apparent activation energies, of silanes with silica's OH and of water with Al–CH₃, with zero-point terms added, r²SCAN+rVV10 was off by 0.27 eV on average (31% of their mean size), and too low in 2. On the same structures the error was 0.26 eV (30%) in HSE06-D3(BJ), 0.28 eV (33%) in rev-vdW-DF2, 0.48 eV (56%) in RPBE. Of 5 differences over 0.3 eV between those cases, r²SCAN+rVV10 had the right sign in 3, and was off by 0.45 eV (55%) on average. One reference was measured in supercritical CO₂, and one is our slope through two measured rates. No barrier of a metal precursor, or on a nitride, was checked. As a rough test of energies, one molecule's ligand exchanges in r²SCAN+rVV10 released this share of a whole cycle's measured heat, which includes the film's condensation: 72% for Al₂O₃. These checks, and any counts of repeated searches, are from calculations in our DFT code, another code. On our DFT code's structures for 81 cases, VASP's barriers and energies differed from that code's by a mean 0.016 eV in r²SCAN+rVV10 (1.4% of their mean size), by 0.009 eV or less in HSE06-D3(BJ) and RPBE (under 1%), and by 0.031 eV in rev-vdW-DF2 (3%). In the 38 quickest of 64 cases that were repeated whole, r²SCAN+rVV10's values differed by a median 0.013 eV (1%). But three of those searches ended with another path or site, and had values up to fourfold, or 1.5 eV, apart. RPBE has no dispersion term, so can put a state that dispersion binds, as it does a large adsorbed molecule, far too high. The methods' agreement is therefore also counted without it."], "members": [{"member": "Ge", "note": "Its own record lists a doubt. Its largest rise ends at a product far above its lowest. Its barrier is out of a deeper well, in which a bond has already changed.", "r²SCAN+rVV10": -1.07, "HSE06-D3(BJ)": -0.99, "rev-vdW-DF2": -0.88, "RPBE": 0.06}, {"member": "Si", "note": "Its own record lists a doubt. A deeper minimum, in which a bond had already parted, isn't counted.", "r²SCAN+rVV10": -0.25, "HSE06-D3(BJ)": -0.34, "rev-vdW-DF2": -0.2, "RPBE": 0.37}, {"member": "Ti", "r²SCAN+rVV10": -0.92, "HSE06-D3(BJ)": -1.08, "rev-vdW-DF2": -0.74, "RPBE": 0.07}], "agreement": {"margin": 0.03, "all methods but RPBE": {"on_each_member's_sign": {"agree": 3, "disagree": 0}, "on_each_pair's_order": {"agree": 2, "disagree": 1}}, "all methods": {"on_each_member's_sign": {"agree": 0, "disagree": 3}, "on_each_pair's_order": {"agree": 2, "disagree": 1}}, "HSE06-D3(BJ) against r²SCAN+rVV10": {"on_each_member's_sign": {"agree": 3, "disagree": 0}, "on_each_pair's_order": {"agree": 2, "disagree": 1}, "mean_difference": -0.0567, "mean_absolute_difference_as_percent_of_the_mean_size": 14.7, "mean_absolute_difference_in_changes_between_members_as_percent_of_their_mean_size": 29.3}, "rev-vdW-DF2 against r²SCAN+rVV10": {"on_each_member's_sign": {"agree": 3, "disagree": 0}, "on_each_pair's_order": {"agree": 3, "disagree": 0}, "mean_difference": 0.14, "mean_absolute_difference_as_percent_of_the_mean_size": 18.8, "mean_absolute_difference_in_changes_between_members_as_percent_of_their_mean_size": 17.1}, "RPBE against r²SCAN+rVV10": {"on_each_member's_sign": {"agree": 0, "disagree": 3}, "on_each_pair's_order": {"agree": 2, "disagree": 0, "too_close_to_tell": 1}, "mean_difference": 0.913, "mean_absolute_difference_as_percent_of_the_mean_size": 122.3, "mean_absolute_difference_in_changes_between_members_as_percent_of_their_mean_size": 62.2}}}]}